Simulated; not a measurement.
{"formula": "Rb2Zn5P4", "space_group": "Cmcm", "property": "spin–orbit splittings at the band edges", "method": {"name": "r²SCAN with spin–orbit coupling", "program": "dft", "known_error": "In our tests on 11 semiconductors with no atom heavier than tellurium, r²SCAN's split-off energies were typically 5% under the measured ones (in Carrier and Wei, arXiv:cond-mat/0403409), while its gaps are usually too narrow, and its spin splittings have had only one test against measurement (Sakano et al., arXiv:1205.3005)."}, "notes": ["The bands, and so the gap, were made self-consistent with spin–orbit coupling, with no atom moved.", "The crystal has an inversion, which with time reversal keeps every level twofold, so no band's spins are split.", "Coordinates of k are in the reciprocal axes of the conventional cell."], "structure": {"cell": {"a": 11.28, "b": 6.888, "c": 11.388}, "sites": [["Rb", "8e", 0.2162, 0, 0], ["Zn", "4c", 0, 0.0137, 0.25], ["Zn", "8f", 0, 0.3427, 0.6069], ["Zn", "8g", 0.1462, 0.3804, 0.25], ["P", "8f", 0, 0.285, 0.1008], ["P", "8g", 0.1543, 0.7581, 0.25]], "relaxed_in": "r²SCAN", "starting_structure": "a guess, made by putting other elements into another crystal's structure, and relaxing or resizing it with learned potentials"}, "values": {"r²SCAN_gap_without_the_coupling_eV": 1.03, "r²SCAN_gap_with_the_coupling_eV": 1.02, "valence_top_at": "Γ", "conduction_bottom_at": "near k = (1, 0.31, 0)", "valence_spin_splitting_meV": 0, "valence_spin_splitting_coefficient_α_eV_Å": 0, "conduction_spin_splitting_meV": 0, "conduction_spin_splitting_coefficient_α_eV_Å": 0}, "ground_state": {"method": "r²SCAN", "program": "dft", "energy_above_hull_meV_per_atom": 7, "magnetic_order": "none"}, "notes_on_the_results": {"notes": ["Without the coupling, neither edge is a threefold level that lies clear of the other bands, so no split-off energy is given.", "The remaining notes are on the crystal's structure and ground state.", "At its size, the gap in r²SCAN is typically 20 to 40% too narrow, by our tests, and can be under half the real one."]}, "run_times": {"this_property": ["r²SCAN+SOC single point with band energies (22 atoms, 24 k-points, with a search for the band edges over many further k-points): 31 s on 16 vCPUs (Intel Xeon)."]}}